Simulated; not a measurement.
{"material": "A free film of antipolar orthorhombic (Pbca) Hf0.5Zr0.5O2 with (010) faces, 6 layers of cations thick, at its crystal's own lattice, with 2 × (O replaced by 2 F) on each face of the cell", "series": ["A free film of antipolar orthorhombic (Pbca) Hf0.5Zr0.5O2 with (010) faces, 6 layers of cations thick, at its crystal's own lattice, with both faces ended alike. What changes is the ending.", "A free film of a compound in the phase antipolar orthorhombic (Pbca) with (010) faces, 6 layers of cations thick, at its crystal's own lattice, with 2 × (O replaced by 2 F) on each face of the cell. What changes is the compound."], "method": "Plane-wave PAW DFT in VASP 6.6.1, with static nuclei and a 600 eV cutoff, on a neutral periodic film of Zr12Hf12O44F8 with 14 Å of vacuum and a dipole correction. It was cut from the crystal's r²SCAN+rVV10 structure (indexed on a cell of 10.023, 5.238 and 5.063 Å at 90.0°, 90.0° and 90.0°), with a face of 5.063 × 10.023 Å at 90.0°. Hf and Zr fill alternate planes, which cross the film. Energies are on a 2×1 k-mesh that is shifted off Γ. Levels are on a 2×2 one with Γ, which can miss a band's edge, and so are HSE06's energies, as differences from r²SCAN+rVV10's. One-shot HSE06 is HSE06's energy and levels on r²SCAN+rVV10's orbitals, without self-consistency. There is no vibrational energy, substrate or electrode. The learned potential PET-MAD, with an electrostatic term of ours, relaxed 3089 arrangements of a face on 5 cuts of the crystal, with the inside held, and then 108 whole films. With its steps, r²SCAN+rVV10 relaxed 1 structure. No larger cell was searched, and no other phase unless the film fell into it. Every atom was free, with no symmetry. The other functionals' values are single points on that structure and on its crystal's. By our own marks, a film keeps its phase if at most a twentieth of its middle layers' bonds break, as few are new, and as vectors they lie within 0.35 Å of the crystal's on average. A bond that moves by over 1.2 Å counts as broken.", "known_errors": ["We have no measured energy for this sort of ending.", "The crystals' ionisation energies in HSE06, one-shot or self-consistent, against 9 from photoemission on oxides and GaN: 7% off on average (our mark is 10%), and 3 are too large in size; the changes between them are 71% off (mark 50%), and 24 of 27 go the right way. This missed our marks.", "A search with twice the effort, from another seed, found a lower form, by over 0.02 J/m², in 3 of 34 films with an ending or moved ions that keep their phase. The largest gain was 0.09 J/m², or 8% of their mean surface energy.", "The records give the forms so found, but a film with no such start may have missed as much.", "In PBEsol, Quantum ESPRESSO's energies for each area differ from VASP's by 1.1% on average, in 82 of our bare films.", "On average over the 306 of our bare Hf0.5Zr0.5O2 films that had both, one-shot HSE06 differs from self-consistent HSE06 by 0.2% in the energy for each area, +0.05 eV (+0.6%) in the ionisation energy and +0.13 eV (+2.4%) in the gap."], "doubts": ["Some of these results are doubtful; see the notes after them."], "thickness_at_the_crystal's_density_nm": 1.57, "r²SCAN+rVV10_phase": "Of the 84 bonds that its middle has as cut, it has broken 0, and it has made 0 new. As vectors they lie 0.03 Å from the crystal's. The coordination there is 6.8. So it keeps its phase.", "energies": {"about": "The film's energy over that of its crystal and the gases, for the area of its two faces, so it's their mean. The cell takes up 8 HF and gives off 4 H2O, as free molecules at 0 K.", "surface_energy_J_per_m2": {"r²SCAN+rVV10": 0.111, "r²SCAN": -0.092, "PBEsol": -0.014, "LDA": 0.028, "one-shot HSE06": -0.101}, "the_compound's_usual_phase": "monoclinic (P2₁/c)", "the_film's_energy_over_that_phase's_crystal_and_the_gases_meV_per_cation": {"r²SCAN+rVV10": 50.8, "r²SCAN": 16.5, "PBEsol": 37.2, "LDA": 34.2, "one-shot HSE06": 28.0}, "its_own_crystal's_part_of_that_meV_per_cation": {"r²SCAN+rVV10": 21.6, "r²SCAN": 40.9, "PBEsol": 40.9, "LDA": 26.8, "one-shot HSE06": 54.8}, "coverage": "3.94 × (O replaced by 2 F) per nm²", "energy_of_the_change_from_the_bare_film_eV": {"for": "each (O replaced by 2 F)", "r²SCAN+rVV10": -3.135, "r²SCAN": -3.038, "PBEsol": -2.711, "LDA": -3.015, "one-shot HSE06": -2.789, "methods_agree_on_the_sign": "yes"}}, "r²SCAN+rVV10_stress": {"about": "The film's stress beyond its crystal's, as the mean of its two faces. It's positive where a face would shrink, and x is along the cell's first axis.", "surface_stress_N_per_m": {"xx": -0.37, "yy": -0.32, "xy": 0.0}}, "levels_eV": {"the_top's_vacuum_over_the_bottom's": {"r²SCAN+rVV10": -0.17, "r²SCAN": -0.17, "PBEsol": -0.16, "LDA": -0.16}, "about_the_edges": "Against the vacuum beside each face. The film's own edges are its last filled and first empty levels, wherever in the film they lie. The crystal's edges are those of the bulk, placed by the mean potential at the middle layers' cations, so they leave out surface states and confinement.", "the_film's_own_edges": {"r²SCAN+rVV10": {"top": {"ionisation_energy": 8.08, "electron_affinity": 3.74}, "bottom": {"ionisation_energy": 8.25, "electron_affinity": 3.91}, "gap": 4.33}, "one-shot HSE06": {"top": {"ionisation_energy": 8.83, "electron_affinity": 3.27}, "bottom": {"ionisation_energy": 9.0, "electron_affinity": 3.45}, "gap": 5.56}}, "the_crystal's_edges": {"r²SCAN+rVV10": {"top": {"ionisation_energy": 8.24, "electron_affinity": 3.76}, "bottom": {"ionisation_energy": 8.41, "electron_affinity": 3.93}, "gap": 4.48}, "one-shot HSE06": {"top": {"ionisation_energy": 8.99, "electron_affinity": 3.29}, "bottom": {"ionisation_energy": 9.17, "electron_affinity": 3.46}, "gap": 5.7}}, "change_in_the_crystal's_ionisation_energy_from_the_bare_film_as_the_faces'_mean": {"r²SCAN+rVV10": -0.33, "one-shot HSE06": -0.33, "methods_agree_on_the_sign": "yes"}}, "r²SCAN+rVV10_structure": {"about": "Coordinations are Hoppe's effective ones, with their weighted bond lengths. An anion's charge is Bader's, with its hydrogens'. A face's anions are those down to 1.2 Å under its outer layer of cations.", "space_group_within_0.05_A": "Pc", "its_cut_leaves_two_like_faces": true, "the_crystal": {"coordination": 6.9, "bond_A": 2.141, "bader_charge_e": 2.67, "anions": ["8 O on 3 cations at 2.11 Å, -1.33 e", "8 O on 4 cations at 2.18 Å, -1.34 e"]}, "layers_of_cations_from_the_top": {"coordination": [6.0, 6.9, 6.9, 6.8, 6.9, 6.1], "bond_A": [2.087, 2.14, 2.141, 2.141, 2.141, 2.088], "bader_charge_e": [2.69, 2.67, 2.67, 2.67, 2.67, 2.69]}, "spacings_between_them_A": [2.59, 2.627, 2.614, 2.628, 2.59], "their_changes_from_the_crystal's_percent": [-1.1, 0.3, -0.2, 0.3, -1.1], "each_face's_anions_and_any_foreign_ones_inside": {"top": ["4 F on 2 cations at 2.14 Å, -0.74 e", "2 O on 2 cations at 1.96 Å, -1.22 e", "2 O on 3 cations at 2.11 Å, -1.34 e"], "bottom": ["4 F on 2 cations at 2.13 Å, -0.75 e", "2 O on 2 cations at 1.96 Å, -1.22 e", "2 O on 3 cations at 2.11 Å, -1.33 e"]}, "cell_A": [[5.063, 0.0, 0.0], [0.0, 10.023, 0.0], [0.0, 0.0, 29.4]], "fractional_positions": {"F": "0.9821 0.9574 0.7625; 0.5124 0.4575 0.7625; 0.0144 0.5263 0.7622; 0.4801 0.0262 0.7622; 0.4831 0.9671 0.2381; 0.0091 0.4672 0.2380; 0.9888 0.0293 0.2375; 0.5035 0.5294 0.2375", "O": "0.5419 0.7517 0.7500; 0.9525 0.2517 0.7499; 0.0811 0.7155 0.6987; 0.4133 0.2155 0.6987; 0.4861 0.4823 0.6790; 0.0082 0.9822 0.6790; 0.5012 0.9714 0.6763; 0.9932 0.4713 0.6763; 0.8914 0.2125 0.6567; 0.6029 0.7125 0.6567; 0.3677 0.2888 0.6103; 0.1262 0.7887 0.6103; 0.9880 0.5221 0.5918; 0.5058 0.0221 0.5917; 0.0094 0.0244 0.5868; 0.4845 0.5244 0.5868; 0.8671 0.2915 0.5664; 0.6266 0.7915 0.5663; 0.3679 0.2112 0.5217; 0.1255 0.7112 0.5217; 0.9995 0.9771 0.5018; 0.4936 0.4772 0.5018; 0.4960 0.9768 0.4985; 0.9972 0.4768 0.4985; 0.8703 0.2084 0.4770; 0.6228 0.7084 0.4770; 0.3637 0.2891 0.4324; 0.1290 0.7891 0.4324; 0.9879 0.5240 0.4136; 0.5048 0.0241 0.4136; 0.0084 0.0227 0.4084; 0.4844 0.5227 0.4084; 0.6236 0.7914 0.3885; 0.8689 0.2914 0.3885; 0.1051 0.7153 0.3421; 0.3875 0.2153 0.3421; 0.4889 0.4729 0.3236; 0.0037 0.9729 0.3236; 0.9892 0.4815 0.3216; 0.5035 0.9816 0.3216; 0.5793 0.7142 0.3000; 0.9133 0.2142 0.3000; 0.0476 0.7534 0.2496; 0.4449 0.2534 0.2496", "Hf": "0.2196 0.3761 0.7249; 0.2748 0.8760 0.7249; 0.2526 0.1137 0.6400; 0.2415 0.6137 0.6400; 0.2391 0.3851 0.5505; 0.2545 0.8851 0.5505; 0.2459 0.1146 0.4616; 0.2471 0.6146 0.4616; 0.2349 0.3832 0.3724; 0.2577 0.8832 0.3724; 0.2307 0.6107 0.2818; 0.2618 0.1107 0.2818", "Zr": "0.7625 0.1120 0.7187; 0.7318 0.6120 0.7187; 0.7358 0.3812 0.6275; 0.7583 0.8812 0.6275; 0.7468 0.1153 0.5383; 0.7467 0.6152 0.5383; 0.7391 0.3839 0.4493; 0.7537 0.8839 0.4493; 0.7410 0.6148 0.3598; 0.7517 0.1148 0.3598; 0.7784 0.8741 0.2742; 0.7139 0.3741 0.2742"}}, "notes_on_the_results": {"doubts": ["The bare film that its change counts from is only metastable, 0.06 J/m² over one that has left the phase, in r²SCAN+rVV10."]}, "run_times": ["a crystal's r²SCAN+rVV10 relaxation in VASP, with steps from PET-MAD, 2 runs (12 to 24 atoms): 255 to 776 s each on 16 vCPUs (AMD EPYC).", "a search of the faces with the learned potential PET-MAD, 14 runs (72 to 76 atoms): 245 to 826 s each on 16 vCPUs (AMD EPYC, Intel Xeon).", "a film's r²SCAN+rVV10 relaxation in VASP, with steps from PET-MAD, 5 runs (72 to 76 atoms): 676 to 2,126 s each on 16 vCPUs (AMD EPYC, Intel Xeon).", "relaxations with the learned potential PET-MAD, 5 runs (72 to 76 atoms): 24 to 53 s each on 8 vCPUs (AMD EPYC, Intel Xeon).", "a film's single points in VASP, in r²SCAN+rVV10, r²SCAN, PBEsol and the LDA, with Bader's charges by critic2, 2 runs (72 to 76 atoms): 1,396 to 1,405 s each on 16 vCPUs (Intel Xeon).", "a film's one-shot HSE06 single point in VASP, after one in r²SCAN+rVV10, 2 runs (72 to 76 atoms): 925 to 1,413 s each on 32 vCPUs (AMD EPYC).", "a crystal's single points in VASP, in r²SCAN+rVV10, r²SCAN, PBEsol and the LDA, with Bader's charges by critic2 (24 atoms): 326 s on 8 vCPUs (Intel Xeon).", "a crystal's one-shot HSE06 single point in VASP, after one in r²SCAN+rVV10, 2 runs (24 atoms): 231 to 281 s each on 16 vCPUs (Intel Xeon).", "a crystal's single points in VASP, in r²SCAN+rVV10, r²SCAN, PBEsol and the LDA, with Bader's charges by critic2, 2 runs (12 to 24 atoms): 322 to 505 s each on 16 vCPUs (AMD EPYC).", "a crystal's one-shot HSE06 single point in VASP, after one in r²SCAN+rVV10 (12 atoms): 210 s on 8 vCPUs (AMD EPYC).", "a molecule's r²SCAN+rVV10 relaxation in VASP, and its single points in the other functionals, 2 runs (2 to 3 atoms): 457 to 496 s each on 16 vCPUs (AMD EPYC)."]}